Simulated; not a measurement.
{"formula": "YMgCo2Ni2", "space_group": "Imm2", "property": "orbital make-up of the electronic states", "method": {"name": "r²SCAN, with Löwdin's projections of the states", "program": "our DFT code", "known_error": "In our tests on 61 crystals, our DFT code and VASP agreed within 0.05 eV on a centre and 1 point on a share nine times in ten, but another choice of orbitals often changes a share by 10 to 60% of itself, and typically moves a centre by 0.1 eV, or by 0.3 for an early metal's d and 0.7 for a metal's p."}, "notes": ["Our DFT code projects the states on free atoms' orbitals, made orthogonal by Löwdin's method, and our own script averages over energy, so counts and shares are approximate.", "A shell's centre is the mean energy of the middle 80% of its filled states, over all its element's atoms, and its marks are the means around their 10% and 90% points. Its count includes its share of the bonds, so a formally empty shell has one too.", "Energies are from the Fermi level, and states are counted down to −12 eV, or −17 for Y 4d. A shell may have gaps between its marks, so its centre is a mean and needn't be a level. Weight in a distant band can pull a mark far out, and the centre too.", "Densities of states are of both spins, and are converged to about 5%, except beside narrow peaks and in dips. Those at the Fermi level are averaged over about 0.1 eV, so beside a steep edge they take in its tail.", "The rest of the states lies in shells that aren't named, such as most elements' outer s, or in no orbital, as between the atoms. Most metals' empty p shells aren't projected on, so their neighbours' counts and shares take in part of that weight.", "The d shell of Y is wide enough to take in part of the neighbours' states, so its weight in the filled states and at the Fermi level can be too high.", "The remaining notes are on the crystal's structure and ground state.", "r²SCAN puts the magnetic metals Cr, Fe and Co too low in energy beside many of their compounds, so one that has been made can seem unstable, most of all where that element is among its competing phases.", "r²SCAN can give a metal moments that are too large, or that the real one lacks, and can choose the wrong order."], "values": {"filled_shells": {"Y 4d": {"electrons_per_atom": 2.7, "centre_eV": -2.66, "lower_mark_eV": -4.8, "upper_mark_eV": -0.8}, "Co 3d": {"electrons_per_atom": 7.8, "centre_eV": -2.39, "lower_mark_eV": -4.0, "upper_mark_eV": -0.7}, "Ni 3d": {"electrons_per_atom": 8.9, "centre_eV": -2.14, "lower_mark_eV": -3.5, "upper_mark_eV": -0.9}}, "states_at_the_fermi_level_per_eV_per_atom": 0.43, "mean_states_per_eV_per_atom_in_ranges_from_the_fermi_level": {"−1.5 to 0 eV": 1.07, "−0.3 to 0 eV": 0.63, "0 to 0.3 eV": 0.47, "0 to 1.5 eV": 0.71}, "shares_at_the_fermi_level_percent": {"Co 3d": 44, "Ni 3d": 21, "Y 4d": 12, "the rest": 24}, "states_at_the_fermi_level_per_eV_per_atom_of_its_element": {"Y 4d": 0.3, "Co 3d": 0.56, "Ni 3d": 0.27}}, "structure": {"cell": {"a": 4.853, "b": 5.053, "c": 7.007}, "sites": [["Y", "2a", 0, 0, 0], ["Mg", "2b", 0, 0.5, 0.2438], ["Co", "4c", 0.2527, 0, 0.3727], ["Ni", "4d", 0, 0.2475, 0.6229]], "relaxed_in": "r²SCAN", "starting_structure": "a calculated one from the Materials Project"}, "ground_state": {"method": "r²SCAN", "program": "our DFT code", "energy_above_hull_meV_per_atom": 29, "magnetic_order": "ferromagnetic"}, "notes_on_the_results": {"notes": ["Within 1.5 eV of the Fermi level the density of states, per eV and atom and averaged over about 0.1 eV, is highest (1.66) at the lower end of that range. Within 1.5 eV of the Fermi level it is lowest (0.38) at +0.10 eV."]}, "run_times": {"this_property": ["Our DFT code, r²SCAN single point with density of states (6 atoms, 10×10×10 k-mesh, 19×19×19 k-mesh for the density of states, spin-polarised): 1.8 min on 16 vCPUs (AMD EPYC)."]}}